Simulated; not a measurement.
{"material": "amorphous C₅₆B₃₅N₉ at 2.720 g/cm³", "nominal_atomic_percent": {"B": 35.0, "C": 56.0, "N": 9.0}, "how_its_cells_were_made": "Learned potentials (NEPs) cooled 6 melts of about 100 atoms (starting temperature 4500 to 4800 K) at 9.8 to 10 K/ps, at the stated density. Of several coolings of each, the amorphous one of lowest energy was annealed by the learned potential PET-MAD. The amorphous ones were 6 from NEP89. VASP, in r²SCAN+rVV10 without spin, then relaxed each glass's atoms at 0 K. Springs hindered gas molecules from forming while it was hot. The density is an input. So fast a quench leaves far more dangling bonds than a real film has, and the composition may really crystallise or unmix.", "cell": "Number 3 of 6. One cell's values scatter about the glass's.", "atoms_in_the_cell": {"B": 35, "C": 56, "N": 9}, "structure": {"method": "A learned potential's quench, last relaxed in r²SCAN+rVV10 by our DFT code.", "cubic_cell_side_angstrom": 8.957, "positions_angstrom": {"B": [[6.35, 8.1, 1.89], [1.33, 3.42, 4.82], [6.74, 1.44, 3.28], [4.31, 2.41, 0.31], [1.78, 7.01, 3.62], [7.81, 2.85, 1.63], [4.08, 8.76, 0.35], [4.15, 2.17, 5.1], [7.68, 5.7, 6.97], [1.96, 1.27, 0.46], [1.58, 8.11, 1.53], [7.37, 8.05, 8.17], [4.49, 0.0, 5.81], [4.86, 6.86, 4.26], [8.51, 8.38, 3.4], [6.33, 4.96, 5.07], [3.22, 3.5, 8.13], [8.59, 2.84, 3.97], [5.09, 5.06, 0.72], [1.18, 0.8, 5.14], [0.2, 3.66, 0.92], [0.63, 4.4, 2.46], [0.95, 6.99, 6.14], [1.43, 0.93, 2.7], [2.78, 7.42, 8.03], [8.7, 5.53, 4.37], [8.25, 2.49, 6.23], [7.12, 7.14, 5.75], [3.43, 5.11, 7.77], [8.52, 0.2, 0.89], [2.5, 5.55, 5.08], [3.04, 1.37, 7.18], [2.2, 4.13, 6.81], [5.13, 6.92, 7.48], [6.15, 1.62, 8.75]], "C": [[4.25, 3.75, 5.06], [7.52, 4.96, 0.2], [6.28, 7.54, 4.47], [1.63, 3.5, 1.54], [8.87, 5.31, 0.54], [2.32, 0.58, 3.93], [0.55, 0.56, 7.54], [3.25, 2.42, 2.77], [2.72, 5.83, 1.31], [2.97, 2.11, 8.57], [8.39, 8.08, 5.9], [4.75, 0.3, 3.43], [4.39, 5.72, 6.63], [6.79, 5.33, 2.54], [8.02, 6.09, 2.97], [5.81, 2.05, 7.12], [3.67, 3.75, 2.65], [6.52, 5.07, 1.2], [5.22, 4.49, 6.1], [3.64, 1.42, 3.79], [8.64, 2.55, 8.8], [7.2, 7.56, 3.19], [1.6, 6.66, 2.06], [4.72, 7.3, 1.97], [0.9, 5.53, 8.4], [5.73, 0.72, 2.32], [2.17, 7.93, 6.61], [5.77, 3.71, 7.38], [0.35, 8.93, 2.2], [6.87, 1.86, 5.98], [3.29, 7.89, 5.55], [5.84, 4.92, 3.61], [0.02, 8.73, 4.83], [4.2, 6.16, 1.37], [4.64, 4.22, 3.64], [2.01, 2.21, 2.08], [2.36, 5.97, 8.71], [2.68, 4.0, 5.32], [1.77, 0.54, 6.68], [3.79, 6.42, 5.37], [7.26, 4.35, 7.79], [4.71, 3.97, 8.58], [0.25, 5.83, 1.95], [0.76, 4.43, 7.3], [8.47, 8.68, 7.21], [2.68, 4.42, 1.81], [6.63, 7.0, 7.33], [0.45, 1.21, 8.87], [5.08, 1.07, 0.87], [4.41, 1.45, 6.47], [5.62, 8.94, 4.74], [4.11, 7.91, 3.2], [6.57, 1.11, 4.82], [0.29, 5.92, 7.12], [8.51, 3.45, 7.47], [2.78, 8.09, 4.06]], "N": [[0.4, 2.28, 5.15], [7.32, 8.37, 0.61], [4.22, 7.83, 8.19], [1.16, 6.22, 4.74], [7.61, 5.5, 5.43], [7.69, 2.44, 2.98], [0.37, 4.09, 3.88], [7.29, 2.28, 0.43], [2.53, 8.81, 0.68]]}}, "density": {"method": "It's an input.", "g_per_cm3": 2.72}, "pressure": {"method": "The static pressure at that density, in r²SCAN+rVV10 by our DFT code.", "known_error": "It was within 1.5 GPa of VASP's in 19 films. It depends on the quench, and isn't a prediction of a deposited film's stress.", "gpa": -1.2}, "thermal_conductivity": {"method": "Calculated by the harmonic theory of Allen and Feldman, in r²SCAN+rVV10 without spin, by our plane-wave PAW DFT code. That relaxed the cell's atoms again at its volume, to 0.003 eV/Å, and found its force constants by perturbation theory, at 500 eV and the k-point (¼, ¼, ¼). They were interpolated to 4×4×4 wavevectors, with the long-ranged forces of the Born charges. A mode's diffusivity sums its couplings to the others by the heat flux, and we gave that sum's delta function a Gaussian's standard deviation of 2.6 meV, which is four spacings of the lower half of the modes. The modes have Bose–Einstein statistics, and the structure is frozen at every temperature. Anharmonicity, the long free paths of sound waves, any electrons' heat and a film's interfaces are left out.", "known_error": "It failed its check, and can read far too low. For 17 films of silicon nitride, silicon and carbon at room temperature, it gave a median 0.7 of the measured value, and 0.4 to 1.0 for eight in ten. It told them apart no better than one constant does. Hydrogenated silicon came out at a third of the measured value, and a bulk diamond-like carbon at under a tenth. Three carbon films read 0.8 to 1.5 at room temperature, and 0.4 to 0.9 at 100 K.", "cautions": ["Some of these results are doubtful; see the notes after them."], "at_300_k_w_per_m_k": 2.08, "along_x_y_and_z_at_300_k_w_per_m_k": [2.28, 1.72, 2.23], "by_temperature_w_per_m_k": {"100 K": 0.472, "150 K": 0.911, "200 K": 1.35, "250 K": 1.75, "300 K": 2.08, "400 K": 2.56, "500 K": 2.87, "600 K": 3.07}, "notes_on_the_results": {"cautions": ["In this cell, halving or doubling the Gaussian changes the value at 100 K by 30%."]}}, "dielectric_response": {"method": "Perturbation theory in r²SCAN+rVV10 by our DFT code, on a shifted 2×2×2 mesh, with the ions' part from the harmonic modes at Γ. One soft mode can dominate that part in a cell.", "known_error": "These weren't checked against measurements, and defect levels in a quenched cell's gap can inflate them. In 16 cells the electronic constant was a median 7% above that of a method in VASP, and the static one 11%.", "electronic_dielectric_constant": 10.7, "static_dielectric_constant": 14.6, "mean_born_charges_e": {"B": 1.7, "C": -0.66, "N": -2.5}}, "run_times": ["r²SCAN+rVV10 relaxation, perturbation theory with a field and Allen–Feldman sums in our DFT code (100 atoms): 428 s on 16 vCPUs (AMD EPYC)."]}